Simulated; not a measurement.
{"title": "A matched pair for the selective deposition of Mo: Mo(CO)₆, with OctSH as the inhibitor, on TiN(100) and on Al₂O₃", "precursor": "Mo(CO)₆ [hexacarbonylmolybdenum]", "inhibitor": "OctSH [1-octanethiol]", "co-reactant": "H₂ [hydrogen]", "series": ["Selective deposition: Mo(CO)₆ [hexacarbonylmolybdenum], after each inhibitor, on two surfaces. The first is bare TiN(100), and the second is amorphous Al₂O₃ with 7.2 OH per nm²"], "method": "Plane-wave PAW DFT, on periodic slabs. Learned potentials quenched any glass and proposed the poses and paths, and r²SCAN+rVV10 refined the lowest, so it gives the structures, bond lengths and charges. The other functionals' energies are single points on those structures, with hybrids only where the slab has a gap. A lower pose or path may exist, and only a few sorts of first reaction were searched. On a layer those were up to three sorts at what is left of the surface, and one attack on the inhibitor.", "known_errors": "Such calculations failed our test of whether they predict a measured selectivity. A kinetic rule, which we fixed beforehand, turned their energies into a call of growth on one surface, on the other, or with no selectivity. It was right for 22 of 50 published cases (44%), where always saying “no selectivity” is right for 25. Of the 25 selective cases it got 6 and had 3 backwards, and it called 9 of the other 25 selective. Where all the functionals agreed it was right for 19 of 38. On 24 further cases it got 11, as does that same guess. This tests the slabs, the energies and that rule together, and says nothing of any one energy's accuracy. The simpler comparisons of rates that are given here weren't tested themselves, and neither they nor the methods' agreement should be read as a forecast of whether or where a film grows. Each surface is one small, ideal patch, which is taken to stay as it is. A rate is that of the most reactive site that was found, however scarce, so a face with few such sites can seem as reactive as one with many. Steps, grain boundaries, dirt, later reactions, the precursor's decomposition in the gas and the growth of nuclei are left out, so a ratio of first steps' rates isn't a film's selectivity. This method's transition states missed our check against measurements: r²SCAN+rVV10 put 18 of 19, mostly of small molecules on silicon and metals, lower against the gas than experiments do, and was off by 0.38 eV on average (76% of their mean size, or 3.7 decades in a rate at 250 °C), and rev-vdW-DF2 by 0.30 eV (59%). A second check judged r²SCAN+rVV10's mean errors by pass marks that we fixed beforehand. Its measurements are mostly of small molecules, and its desorptions mostly of weakly bound ones, near 200 K. The 55 free-energy barriers to desorption from metals were 22% off, mostly too high, which passes, but is no better than guessing one value for all (rev-vdW-DF2 was 30% off, mostly too low, and misses). Without Au and Ag r²SCAN+rVV10's error is 32%, which would miss. The 31 on bare oxides and graphite were 18% off, which passes (rev-vdW-DF2 was 29% off, and misses). The 20 prefactors of desorption were 1.5 decades off, mostly too high, which only just passes, but is no better than guessing one value for all. The 16 free-energy barriers to a first reaction on metals were 26% off, mostly too low, which misses (rev-vdW-DF2 was 26% off, mostly too low, and misses). The 14 free-energy barriers to a layer's decomposition on metals were 51% off, mostly too high, which misses, and is no better than guessing one value for all (rev-vdW-DF2 was 50% off, and misses). The worst was four times too high, in a perfect layer that left its fragments no free site, and 3 more layers gave no value. The 10 chances that a precursor reacts at a collision were 4.2 decades off, too high in 8, which misses, and is no better than guessing one value for all (rev-vdW-DF2 was 4.0 decades off, too high in 8, and misses). About half of those references are our estimates from the dose that saturates a face, whereas the calculation is for its best site. The 12 chances that H₂ or CH₄ reacts at a collision with a metal were 1.6 decades off, too high in 12, which passes (rev-vdW-DF2 was 1.0 decades off, too high in 10, and passes). The 43 full layers' densities were 27% off, which misses. On metals the outcome was right for 42 of 43 molecules that react on heating, and 18 of 27 that leave whole, which misses. Another 5 of its slowest cases hadn't ended. No rate was checked for a precursor of Mo, Ru or Hf, on a native oxide, or for any precursor on a layer. The Al₂O₃ slab isn't in its lowest form. The values here count from the slab as it was prepared, unless they say otherwise.", "definitions": "Energies are electronic ones, in eV, with no zero-point term. A binding energy, a top and a reaction energy count from the surface and the molecule apart, and are negative where they lie lower. A reaction's top is its highest saddle, or what stands in for one, and its products may lie higher still. Its barrier is that top above the whole molecule's bound state, as it's given. No barrier was searched between that state and the gas or a path's start, so the desorption barrier is taken as the binding's size. A reaction's values are those of the site where its path was followed, and its product may lie lower at another. A table of the fastest reaction's rates takes each method's own fastest at each temperature. But on a layer each reaction's way in from the gas was followed too, and gives the top where it's the harder step. A layer's loss counts from the intact layer, with any co-reactant apart. It's that of one of the better-held molecules, so a weaker one may go sooner, and the last ones later. A method that has no value for it is given r²SCAN+rVV10's in the fates. Those and the uptakes are a freshly dosed layer's, before any co-reactant. A star marks what is bound to the surface, and ·H a molecule or ligand that has taken up a hydrogen.", "rates": {"about": "Rates are by transition-state theory, from each named method's energies on r²SCAN+rVV10's structures, with a value for each temperature. The spread is the range of the methods' logarithms. rev-vdW-DF2 and optB88-vdW are close kin, so their agreement shows little. Gases are ideal, with their translation, rigid rotation, symmetry number and spin. Calculated vibrations are r²SCAN+rVV10's harmonic ones, of the whole molecule and of the surface's light atoms that it engages. A small imaginary one counts as real, and any under 50 cm⁻¹ is raised to that. Estimated vibrations come from a rule of ours, which turns a gas's rigid motions into soft vibrations and is fitted to calculated ones, so their prefactors are only typical ones. On 919 calculated states, most of them outside that fit, it misses the free energy's thermal part by 12% on average (about 13-fold in a rate at 280 °C), and by far more with bulky ligands, so it's shifted to match a like calculated state where there is one. For a bulky precursor that is bonded or reacting on an insulator's layer, that shift instead comes from fits of ours to how tightly its structure is held, made on about 4,000 calculated states. With each face left out in turn, they miss those states' thermal part by 5% on average (about threefold in a rate at 250 °C). They're less sure in the most crowded states, and at a top that is no saddle. On a conductor's layer the same fits are used, and are less sure, since they were made on insulators. They're corrected there by half of their mean miss on the clean face, for that precursor or else for others. Every site is taken to cover 0.2 nm², to match the calculated one, to ignore its neighbours and to trap each molecule that strikes it while it's empty. Desorption follows from that by detailed balance. “At once” marks a constant over kT/h, about 10¹³ s⁻¹, where this theory fails and no spread is given. A reaction's rate is how fast an unreacted site is converted for good, if that were its only reaction. A product can fall back until its by-product leaves, or until a further step uses it up, which is assumed to take a second. Only the time that a site spends unreacted is counted, so a rate can exceed that step's. A layer's group that leaves as a molecule counts as lost only once it's in the gas. An H atom that splits off an arriving molecule on a metal is assumed not to return. The rate includes the wait for a molecule, so it can't exceed the collisions, and methods that all reach that limit may still differ on the barrier. Tunnelling, other conformers and a weakly bound molecule's free gliding are left out, so the spread isn't the whole error. These are single steps on an ideal face, and not rates of growth.", "celsius": [150, 250, 350], "pressures_Pa": {"precursor": 10, "inhibitor": 100, "co-reactant": 100}}, "surfaces": {"TiN(100)": {"is": "bare TiN(100)", "work_function_eV": {"r²SCAN+rVV10": 2.79}}, "Al₂O₃": {"is": "amorphous Al₂O₃ with 7.2 OH per nm²", "note": "This is one patch of 1.1 nm² of one glass, whose sites differ from each other and from other patches'.", "slab's_band_edges_from_the_vacuum_eV": {"r²SCAN+rVV10": {"highest_filled": -6.72, "lowest_empty": -2.13}, "HSE06-D3(BJ)": {"highest_filled": -7.6, "lowest_empty": -1.92}}}}, "precursor_on_the_clean_surfaces": {"TiN(100)": {"cell": "1.16 nm², 104 atoms before the gas, 3×3 k-points and 540 eV", "whole_molecule": {"held_by": "2 bonds between its C and the face's Ti and 4 bonds between its O and the face's Ti", "shortest_distances_Å": {"its C to the face's Ti": 2.12, "its O to the face's Ti": 2.11}, "its_most_stretched_bond": "Mo–C, by 9%", "bader_charge_of_the_bound_molecule_e": -1.31, "binding_energy_eV": {"r²SCAN+rVV10": -1.66, "rev-vdW-DF2": -1.1, "optB88-vdW": -1.33, "spread": "0.56 eV (34%)"}, "vibrations": "calculated", "desorption": {"log10_prefactor_per_second_at_250_C": 19.5, "log10_rate_constant_per_second": {"r²SCAN+rVV10": [0.3, 4.0, 6.5], "rev-vdW-DF2": [7.0, 9.4, 11.0], "optB88-vdW": [4.2, 7.2, 9.1], "spread": [6.7, 5.4, 4.5]}}}, "fastest_reaction_by_r²SCAN+rVV10_at_250_C": {"equation": "Mo(CO)₆ → Mo(CO)₅* + CO* (one of its paths)", "doubts": ["Some of these results are doubtful; see the notes after them."], "sort": "scission of its Mo–CO bond", "lengths_at_its_top_Å": {"Mo–C, parting": 2.5}, "bader_charge_of_the_gas's_atoms_at_its_end_e": -1.59, "reaction_energy_eV": {"r²SCAN+rVV10": -2.49, "rev-vdW-DF2": -1.81, "optB88-vdW": -2.11, "spread": "0.68 eV (27%)"}, "vibrations": "calculated", "log10_prefactor_per_second_at_250_C": 13.7, "notes_on_the_results": {"doubts": ["Its saddle is DFT's version of a proposed path's top, and wasn't joined to the reactants and the product, so a higher one may lie on the way.", "Its reaction energy is that of a lower form of the product, to which no way was calculated."]}}, "other_reactions": [{"equation": "Mo(CO)₆ → MoC₆O₆*, with new covalent bonds", "no_result": "DFT followed it, but its top, its product or its rate was unsound, so its values are left out. As calculated it wasn't clearly faster than those that are given, though it might be."}, {"equation": "Mo(CO)₆ → Mo(CO)₅* + CO* (one of its paths)", "doubts": ["Some of these results are doubtful; see the notes after them."], "r²SCAN+rVV10": {"reaction_energy_eV": -2.49}, "notes_on_the_results": {"doubts": ["Its saddle is very loose, or another motion's.", "Its reaction energy is that of a lower form of the product, to which no way was calculated."]}}]}, "Al₂O₃": "It isn't given here."}, "inhibitor_on_the_clean_surfaces": {"TiN(100)": {"whole_molecule": {"held_by": "1 bond between its S and the face's Ti", "shortest_distances_Å": {"its S to the face's Ti": 2.69}, "bader_charge_of_the_bound_molecule_e": -0.07, "binding_energy_eV": {"r²SCAN+rVV10": -1.51, "rev-vdW-DF2": -1.31, "optB88-vdW": -1.56, "spread": "0.25 eV (17%)"}, "vibrations": "calculated", "desorption": {"log10_prefactor_per_second_at_250_C": 19.5, "log10_rate_constant_per_second": {"r²SCAN+rVV10": [2.2, 5.5, 7.8], "rev-vdW-DF2": [4.6, 7.5, 9.4], "optB88-vdW": [1.6, 5.1, 7.4], "spread": [3.0, 2.4, 2.0]}}}, "fastest_reaction_by_r²SCAN+rVV10_at_250_C": {"equation": "OctSH → C₈H₁₇S* + H*, by S–H scission, with the H going to the face's N", "doubts": ["Some of these results are doubtful; see the notes after them."], "sort": "scission of its S–H bond at the face's N", "lengths_at_its_top_Å": {"S–H, parting": 1.57, "H–N, forming": 1.45}, "bader_charge_of_the_gas's_atoms_at_its_end_e": -0.32, "reaction_energy_eV": {"r²SCAN+rVV10": -1.6, "rev-vdW-DF2": -1.28, "optB88-vdW": -1.53, "spread": "0.32 eV (20%)"}, "vibrations": "calculated", "log10_prefactor_per_second_at_250_C": 12.7, "notes_on_the_results": {"doubts": ["By r²SCAN+rVV10 at 250 °C its H could return within a second, so its rate holds only if that H is carried off."]}}, "other_reactions": [{"equation": "OctSH → C₈H₁₇S* + H*, by S–H scission, on the face's metal atoms", "doubts": ["Some of these results are doubtful; see the notes after them."], "r²SCAN+rVV10": {"reaction_energy_eV": -1.97}, "notes_on_the_results": {"doubts": ["On its path the molecule comes near its periodic image, so the values include that contact.", "Its reaction energy is that of a lower form of the product, to which no way was calculated."]}}]}, "Al₂O₃": {"cell": "2.22 nm², 222 atoms before the gas, 1×1 k-points and 540 eV", "whole_molecule": {"held_by": "1 bond between its S and the face's Al", "shortest_distances_Å": {"its S to the face's Al": 2.56}, "bader_charge_of_the_bound_molecule_e": 0.03, "binding_energy_eV": {"r²SCAN+rVV10": -1.32, "rev-vdW-DF2": -1.17, "optB88-vdW": -1.5, "HSE06-D3(BJ)": -1.41, "ωB97M-V": -1.38, "spread": "0.33 eV (25%)"}, "vibrations": "calculated", "desorption": {"log10_prefactor_per_second_at_250_C": 19.5, "log10_rate_constant_per_second": {"r²SCAN+rVV10": [7.9, 9.8], "rev-vdW-DF2": [6.9, 9.4, 11.0], "optB88-vdW": [3.1, 6.2, 8.3], "HSE06-D3(BJ)": [4.0, 7.0, 9.0], "ωB97M-V": [4.4, 7.3, 9.2]}}}, "fastest_reaction_by_r²SCAN+rVV10_at_250_C": {"equation": "OH* + OctSH → C₈H₁₇S* + H₂O", "sort": "condensation of its S–H with the face's O–H group", "lengths_at_its_top_Å": {"S–H, parting": 1.7, "H–O, forming": 1.16, "Al–S, forming": 2.77}, "reaction_energy_with_the_by_product_in_the_gas_eV": {"r²SCAN+rVV10": -0.03, "rev-vdW-DF2": 0.03, "optB88-vdW": -0.16, "HSE06-D3(BJ)": -0.26, "ωB97M-V": -0.12, "spread": "0.29 eV"}, "the_same_with_the_product_settled_to_a_lower_form_which_the_rates_do_not_use_eV": {"r²SCAN+rVV10": -0.17, "rev-vdW-DF2": -0.12, "optB88-vdW": -0.32, "HSE06-D3(BJ)": -0.4, "ωB97M-V": -0.26, "spread": "0.28 eV (165%)"}, "desorption_barrier_of_the_by_product_eV": {"r²SCAN+rVV10": 0.45, "rev-vdW-DF2": 0.35, "optB88-vdW": 0.41, "HSE06-D3(BJ)": 0.32, "ωB97M-V": 0.41, "spread": "0.13 eV (29%)"}, "vibrations": "calculated", "log10_prefactor_per_second_at_250_C": 12.1, "notes_on_the_results": {"doubts": ["A path with a saddle 0.16 eV lower was passed over, for its poorer product or its other stages."]}}, "other_reactions": [{"equation": "OctSH → C₈H₁₇S* + H*, by S–H scission", "r²SCAN+rVV10": {"reaction_energy_eV": -0.71}, "notes_on_the_results": {"doubts": ["At 250 °C its product mostly falls back."]}}]}}, "inhibitor_layers": {"TiN(100)": {"form": "a layer of C₈H₁₇S from OctSH, held by S–Ti bonds (OctSH → C₈H₁₇S* + ½ H₂)", "doubts": ["Some of these results are doubtful; see the notes after them."], "molecules_in_the_cell": 10, "molecules_per_nm2": 5.6, "height_Å": 12.3, "bonds_to_the_face": {"S–Ti": {"for_each_molecule": 2.0, "mean_Å": 2.61}}, "share_of_the_face_hidden_from_above": 1.0, "widest_opening_from_above_Å": 0.0, "widest_opening_with_one_missing_Å": 0.5, "energy_of_adding_the_first_eV": {"r²SCAN+rVV10": -1.99, "rev-vdW-DF2": -1.69, "optB88-vdW": -1.97, "spread": "0.30 eV (15%)"}, "loss_by_heat": {"equation": "2 C₈H₁₇S* → C₁₆H₃₄S* + S*", "doubts": ["Some of these results are doubtful; see the notes after them."], "reaction_energy_eV": {"r²SCAN+rVV10": 0.89, "rev-vdW-DF2": 0.84, "optB88-vdW": 0.77, "spread": "0.12 eV (13%)"}, "vibrations": "calculated and estimated", "log10_rate_of_crossing_its_top_per_molecule_per_second": {"r²SCAN+rVV10": [-9.8, -5.4, -2.3], "rev-vdW-DF2": [-8.1, -4.0, -1.2], "optB88-vdW": [-7.1, -3.2, -0.5], "spread": [2.7, 2.2, 1.8]}, "notes_on_the_results": {"doubts": ["By r²SCAN+rVV10 at 250 °C its product mostly falls back, so its rate of crossing is an upper limit on its decomposing by this path.", "A stretch of its way has no located saddle, and a higher one may lie there.", "Bonds other than its own changed too, and the energies include that.", "In 2 C₈H₁₇S* → C₁₆H₃₄S* + S* nothing was followed to the gas. Its products lie where the path ended, which may be far above their lowest places. So the molecule may decompose nearly as fast as it crosses that top."]}}, "loss_by_H₂": {"equation": "C₈H₁₇S* + H₂ → OctSH + H*", "doubts": ["Some of these results are doubtful; see the notes after them."], "note": "In r²SCAN+rVV10 its top is crossed far faster than this, and the rate is set by the escape of what leaves.", "reaction_energy_with_the_by_product_adsorbed_eV": {"r²SCAN+rVV10": 0.95, "rev-vdW-DF2": 1.01, "optB88-vdW": 0.99, "spread": "0.06 eV (6%)"}, "reaction_energy_with_the_by_product_in_the_gas_eV": {"r²SCAN+rVV10": 2.53, "rev-vdW-DF2": 2.3, "optB88-vdW": 2.72, "spread": "0.42 eV (17%)"}, "the_same_with_the_product_settled_to_a_lower_form_which_the_rates_do_not_use_eV": {"r²SCAN+rVV10": 2.25, "rev-vdW-DF2": 2.03, "optB88-vdW": 2.44, "spread": "0.41 eV (18%)"}, "vibrations": "calculated", "notes_on_the_results": {"doubts": ["A stretch of its way has no located saddle, and a higher one may lie there.", "This is of H₂'s binding. No bound state of the whole molecule was found."]}}, "notes_on_the_results": {"doubts": ["One more molecule wasn't tried, as the search stops at 20 molecules or 440 atoms, so the layer may not be full."]}}, "Al₂O₃": {"form": "a layer of C₈H₁₇S from OctSH, held by S–Al bonds, in place of some of the face's OH (OctSH + OH* → C₈H₁₇S* + H₂O)", "molecules_in_the_cell": 5, "molecules_per_nm2": 4.5, "height_Å": 9.2, "bonds_to_the_face": {"S–Al": {"for_each_molecule": 1.6, "mean_Å": 2.36}}, "share_of_the_face_hidden_from_above": 1.0, "widest_opening_from_above_Å": 0.0, "widest_opening_with_one_missing_Å": 0.0, "face's_protons_left_in_the_cell": {"O–H": 3}, "energy_of_adding_the_first_eV": {"r²SCAN+rVV10": -0.32, "rev-vdW-DF2": -0.27, "optB88-vdW": -0.52, "HSE06-D3(BJ)": -0.57, "ωB97M-V": -0.42, "spread": "0.30 eV (94%)"}, "loss_by_heat": {"equation": "C₈H₁₇S* + H* → OctSH", "doubts": ["Some of these results are doubtful; see the notes after them."], "reaction_energy_with_the_by_product_in_the_gas_eV": {"rev-vdW-DF2": 1.83, "optB88-vdW": 2.25, "HSE06-D3(BJ)": 1.64}, "vibrations": "calculated", "log10_rate_per_molecule_per_second": {"rev-vdW-DF2": [-0.1, 2.6, 4.3], "optB88-vdW": [-4.3, 0.5, 3.7], "HSE06-D3(BJ)": [-0.7, 2.1, 3.9], "ωB97M-V": [2.6, 4.5]}, "notes_on_the_results": {"doubts": ["Its saddle is very loose, or another motion's.", "The layer is crowded, in that its weakest molecule gains 0.6 eV less than a lone one in r²SCAN+rVV10. Any one molecule's loss can relieve that, so a fast loss may only thin the layer."]}}, "loss_by_H₂": {"equation": "C₈H₁₇S* + H₂ → OctSH + H*", "doubts": ["Some of these results are doubtful; see the notes after them."], "reaction_energy_with_the_by_product_in_the_gas_eV": {"rev-vdW-DF2": 1.66, "optB88-vdW": 2.07, "HSE06-D3(BJ)": 1.68, "ωB97M-V": 1.88}, "vibrations": "calculated", "notes_on_the_results": {"doubts": ["The layer is crowded, in that its weakest molecule gains 0.6 eV less than a lone one in r²SCAN+rVV10. Any one molecule's loss can relieve that, so a fast loss may only thin the layer."]}}, "notes_on_the_results": {"doubts": ["At 200 °C, with the inhibitor at 100 Pa and what it gives off at 0.1 Pa, this layer's free energy is about 0.4 eV a cell above that of a layer of 1 molecule, by r²SCAN+rVV10 and a lone molecule's thermal terms. So it would fill only with more of the inhibitor, or less of that gas."]}}}, "precursor_on_a_full_layer": {"TiN(100)": {"not_searched": ["The clean face's reaction Mo(CO)₆ → MoC₆O₆*, with new covalent bonds wasn't searched here."], "whole_molecule": {"held_by": "no bond or hydrogen bond, going by distances", "shortest_distances_Å": {"its O to an inhibitor's H": 2.55}, "height_of_its_Mo_above_the_undisturbed_layer's_highest_heavy_atom_Å": 4.0, "bader_charge_of_the_bound_molecule_e": -0.02, "binding_energy_eV": {"r²SCAN+rVV10": -0.31, "rev-vdW-DF2": -0.25, "optB88-vdW": -0.43, "spread": "0.18 eV (58%)"}, "vibrations": "estimated", "desorption": {"log10_rate_constant_per_second": {"r²SCAN+rVV10": ["at once", "at once", "at once"], "rev-vdW-DF2": ["at once", "at once", "at once"], "optB88-vdW": [12.7, "at once", "at once"]}}}}, "Al₂O₃": {"note": "These take the layer as given, though r²SCAN+rVV10 doesn't show it to stay at 250 or 350 °C.", "doubts": ["Some of these results are doubtful; see the notes after them."], "whole_molecule": {"held_by": "no bond or hydrogen bond, going by distances", "shortest_distances_Å": {"its O to an inhibitor's H": 2.44}, "height_of_its_Mo_above_the_undisturbed_layer's_highest_heavy_atom_Å": 1.5, "bader_charge_of_the_bound_molecule_e": -0.02, "binding_energy_eV": {"r²SCAN+rVV10": -0.45, "rev-vdW-DF2": -0.35, "optB88-vdW": -0.62, "HSE06-D3(BJ)": -0.44, "ωB97M-V": -0.52, "spread": "0.27 eV (60%)"}, "vibrations": "estimated", "desorption": {"log10_rate_constant_per_second": {"r²SCAN+rVV10": [12.4, "at once", "at once"], "rev-vdW-DF2": ["at once", "at once", "at once"], "optB88-vdW": [10.4, 11.6, 12.3], "HSE06-D3(BJ)": [12.5, "at once", "at once"], "ωB97M-V": [11.5, 12.5, 13.1]}}}, "fastest_reaction_by_r²SCAN+rVV10_at_250_C": {"equation": "[C₈H₁₇S]* + Mo(CO)₆ → [C₈H₁₇S]Mo(CO)₅* + CO, where the inhibitor's group is in square brackets", "doubts": ["Its way in between the inhibitors wasn't followed all the way from the gas, and may have a higher point.", "Some of these results are doubtful; see the notes after them."], "sort": "an attack at a lone pair of the inhibitor's S", "lengths_at_its_top_Å": {"Mo–C, parting": 2.7, "Mo–S, forming": 3.18}, "reaction_energy_with_the_by_product_in_the_gas_eV": {"r²SCAN+rVV10": 0.97, "rev-vdW-DF2": 1.28, "optB88-vdW": 0.96, "HSE06-D3(BJ)": 0.96, "ωB97M-V": 0.77, "spread": "0.51 eV (53%)"}, "desorption_barrier_of_the_by_product_eV": "The products lie under 0.1 eV higher apart than where the path ended, which may be a strained state.", "vibrations": "estimated", "log10_prefactor_per_second_at_250_C": 10.0, "notes_on_the_results": {"doubts": ["Its saddle wasn't followed down to the reactants and the products."]}}, "notes_on_the_results": {"doubts": ["D3's coefficients for Mo switch near these structures, by a step of about 0.13 eV for each such atom, so HSE06-D3(BJ)'s values are less sure."]}}}, "precursor_on_a_layer_with_one_molecule_missing": {"TiN(100)": "Its search failed, or found no lasting reaction though the full layer's did, so no value is given.", "Al₂O₃": {"note": "These take the layer as given, though r²SCAN+rVV10 doesn't show it to stay at 250 or 350 °C.", "whole_molecule": {"held_by": "no bond or hydrogen bond, going by distances", "shortest_distances_Å": {"its C to an inhibitor's H": 2.57}, "height_of_its_Mo_above_the_undisturbed_layer's_highest_heavy_atom_Å": 1.3, "bader_charge_of_the_bound_molecule_e": -0.03, "binding_energy_eV": {"r²SCAN+rVV10": -0.48, "rev-vdW-DF2": -0.39, "optB88-vdW": -0.61, "HSE06-D3(BJ)": -0.51, "ωB97M-V": -0.48, "spread": "0.22 eV (46%)"}, "vibrations": "estimated", "desorption": {"log10_prefactor_per_second_at_250_C": 16.4, "log10_rate_constant_per_second": {"r²SCAN+rVV10": [12.0, 12.9, "at once"], "rev-vdW-DF2": ["at once", "at once", "at once"], "optB88-vdW": [10.5, 11.7, 12.4], "HSE06-D3(BJ)": [11.7, 12.6, "at once"], "ωB97M-V": [12.1, 12.9, "at once"]}}}, "fastest_reaction_by_r²SCAN+rVV10_at_250_C": {"equation": "[C₈H₁₇S]* + Mo(CO)₆ → [C₈H₁₇S]Mo(CO)₅* + CO, where the inhibitor's group is in square brackets", "doubts": ["Some of these results are doubtful; see the notes after them."], "sort": "an attack at a lone pair of the inhibitor's S", "lengths_at_its_top_Å": {"Mo–C, parting": 2.43, "Mo–S, forming": 3.24}, "reaction_energy_with_the_by_product_in_the_gas_eV": {"r²SCAN+rVV10": 0.84, "rev-vdW-DF2": 1.12, "optB88-vdW": 0.84, "HSE06-D3(BJ)": 0.84, "ωB97M-V": 0.69, "spread": "0.43 eV (51%)"}, "desorption_barrier_of_the_by_product_eV": {"r²SCAN+rVV10": 0.15, "rev-vdW-DF2": 0.13, "optB88-vdW": 0.21, "HSE06-D3(BJ)": 0.15, "ωB97M-V": 0.16, "spread": "0.08 eV (53%)"}, "vibrations": "estimated", "log10_prefactor_per_second_at_250_C": 10.9, "notes_on_the_results": {"doubts": ["Its saddle wasn't followed down to the reactants and the products."]}}}}, "comparison": {"about": "These are calculated steps on ideal slabs, and no forecast of whether or where a film grows, even where the methods agree. A rule that we built on such steps called 22 of 50 published cases of selective deposition rightly (44%), where always saying “no selectivity” gets 25. What follows comes from the same states as the rates above. The precursor's uptake is how often an empty site gains it for at least a second. Where the bound molecule stays that long, every collision is assumed to count, less any that a calculated saddle before that state turns back. Otherwise it's the collisions times the chance of its likeliest reaction that leaves its central atom there. It has a range where a product can fall back or carry that atom off, or where the whole molecule, if it ignored its neighbours, would fill most sites but leaves within a second, as the further step that uses that state up takes a second or no time. Where r²SCAN+rVV10 has a by-product leave within that second, its calculated exit is the further step, and gives no range. By our own criterion the inhibitor stays where a lone molecule takes the layer's form within 100 s at 100 Pa, and then can't return to the gas within a second. A form that loses an H to a metal, or an acidic one to a bare metallic nitride's N or a metal's adsorbed O (whose hop to the metal is assumed), stays instead unless it's over 0.2 eV uphill in free energy, with that H adsorbed or gone as H₂ at 0.1 Pa, and always where we lack the H's energy. The layer is then taken to be complete, unless heat removes one of its molecules, or takes one over the top of a scission on a metal (other than a β hydrogen's), within a second, which may only thin it, and the precursor then has no rate. Nor has it where a form that wouldn't last crosses such a top, or loses one of two fragments other than H, sooner than it returns to the gas. Otherwise, where no form stays the surface is taken to be clean, though a few molecules may still break there, and where only another form does, whose layer wasn't calculated, the precursor has no rate. A layer is full by our own cut-off on what a further molecule gains, and a missing molecule's site is as it was before the inhibitor came. Further bonds, cross-links and reactions of a molecule's leftover ligands are left out, and only a few sorts of loss were searched. A form that has given off a by-product is assumed not to return, though on a hydroxylated oxide it might, by taking a neighbouring OH's proton.", "the_inhibitor's_fate": {"TiN(100)": {"r²SCAN+rVV10": ["stays", "stays", "stays"], "rev-vdW-DF2": ["stays", "stays", "stays"], "optB88-vdW": ["stays", "stays", "stays"]}, "Al₂O₃": {"rev-vdW-DF2": ["stays", "thins or decomposes", "thins or decomposes"], "optB88-vdW": ["stays", "thins or decomposes", "thins or decomposes"], "ωB97M-V": ["reacts too slowly to stay", "thins or decomposes", "thins or decomposes"]}}, "at_250_C": {}}, "run_times": {"about": "Measured hours of all the calculations that this pair draws on, most of which other records share. A card is a GPU.", "programs": ["dft", "dft", "PET-MAD-S 1.6.0", "dft-python", "simple-dftd3 1.7"], "r²SCAN+rVV10": {"core_hours": 4556.34}, "rev-vdW-DF2": {"core_hours": 333.89}, "optB88-vdW": {"core_hours": 338.93}, "HSE06-D3(BJ)": {"core_hours": 124.76, "card_hours": 0.01}, "ωB97M-V": {"core_hours": 348.54, "card_hours": 0.03}, "searches, and other runs": {"core_hours": 1747.22, "card_hours": 0.28}}}